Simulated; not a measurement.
{"formula": "BiInS2", "space_group": "C2/m", "property": "phonon spectrum", "method": {"name": "harmonic phonons by finite displacements in r²SCAN+rVV10", "program": "Our DFT code for the forces and phonopy 4.13 for the interpolation, with our own scripts for the force constants and sums", "known_error": "In our tests of r²SCAN, 11 of 136 crystals with a measured structure had an imaginary mode, and in 7 crystals whose lowest mode was at 20i to 73i cm⁻¹, VASP's lay within 9 cm⁻¹ of it."}, "notes": ["The electrons are smeared by 0.15 eV, which weakens any anomaly that comes from the Fermi surface.", "The zone's boundary is listed only where a wave doubles the cell.", "The k-points can move a metal's low modes far: in our tests a denser mesh raised one by half in one metal, and made a large imaginary one real in another.", "A negative frequency is an imaginary one.", "Wavevectors q are in the reciprocal axes of the conventional cell.", "The vibrations are calculated without spin–orbit coupling, which can shift them with such heavy atoms."], "caution": "Some of these results are doubtful; see the notes after them.", "structure": {"cell": {"a": 16.721, "b": 3.987, "c": 6.389, "beta": 91.21}, "sites": [["Bi", "4i", 0.2466, 0, 0.6823], ["In", "2a", 0, 0, 0], ["In", "2d", 0, 0.5, 0.5], ["S", "4i", 0.0852, 0, 0.6631], ["S", "4i", 0.4156, 0, 0.828]], "relaxed_in": "r²SCAN+rVV10", "starting_structure": "a calculated one from the Alexandria database"}, "values": {"has_imaginary_modes": null, "highest_frequency_cm-1": 330, "optical_frequencies_at_gamma_cm-1": [7, 24, 68, 76, 79, 85, 104, 117, 159, 163, 181, 183, 186, 188, 217, 224, 241, 272, 280, 318, 326], "frequencies_at_zone_boundary_cm-1": {"q = (1, 0, 0)": [5, 10, 17, 20, 60, 76, 76, 83, 106, 106, 120, 162, 170, 180, 180, 180, 200, 228, 231, 254, 283, 301, 313, 329], "q = (0, 0, 1/2)": [13, 18, 25, 51, 59, 63, 90, 98, 105, 116, 119, 121, 166, 183, 197, 201, 212, 218, 238, 244, 274, 278, 318, 323], "q = (1, 0, 1/2)": [16, 20, 48, 59, 62, 63, 86, 91, 106, 120, 123, 133, 163, 176, 198, 202, 216, 229, 255, 266, 279, 280, 302, 323], "q = (1/2, 1/2, 1/2)": [27, 28, 46, 64, 65, 66, 72, 77, 115, 116, 152, 157, 165, 178, 189, 212, 217, 249, 255, 274, 276, 280, 297, 319], "q = (1/2, 1/2, 0)": [28, 29, 48, 50, 64, 68, 108, 113, 115, 116, 134, 137, 169, 212, 222, 224, 231, 237, 247, 254, 270, 283, 302, 316]}, "dispersion_cm-1": {"(ζ, 0, 0)": {"ζ = 0": [0, 0, 0, 7, 24, 68, 76, 79, 85, 104, 117, 159, 163, 181, 183, 186, 188, 217, 224, 241, 272, 280, 318, 326], "ζ = 1/4*": [3, 4, 21, 23, 28, 70, 76, 78, 102, 104, 118, 159, 164, 181, 183, 187, 193, 218, 225, 247, 275, 282, 316, 328], "ζ = 1/2": [6, 8, 21, 23, 49, 67, 76, 78, 105, 115, 119, 160, 166, 181, 182, 184, 200, 222, 226, 257, 279, 295, 313, 328], "ζ = 3/4*": [7, 9, 19, 21, 60, 70, 76, 79, 106, 113, 119, 161, 169, 180, 180, 181, 201, 227, 228, 256, 282, 302, 313, 329], "ζ = 1": [5, 10, 17, 20, 60, 76, 76, 83, 106, 106, 120, 162, 170, 180, 180, 180, 200, 228, 231, 254, 283, 301, 313, 329]}, "(0, ζ, 0)": {"ζ = 0": [0, 0, 0, 7, 24, 68, 76, 79, 85, 104, 117, 159, 163, 181, 183, 186, 188, 217, 224, 241, 272, 280, 318, 326], "ζ = 1/6*": [-17, 8, 34, 41, 66, 67, 68, 83, 100, 105, 118, 151, 175, 184, 187, 204, 205, 218, 241, 244, 269, 276, 315, 323], "ζ = 1/4": [10, 23, 42, 53, 62, 66, 88, 89, 106, 115, 120, 143, 167, 198, 198, 205, 216, 243, 248, 255, 268, 273, 311, 322], "ζ = 1/2": [28, 29, 49, 50, 64, 67, 107, 115, 115, 117, 131, 139, 160, 212, 223, 226, 235, 236, 245, 257, 271, 280, 301, 317], "ζ = 3/4*": [11, 42, 47, 58, 68, 71, 90, 101, 107, 110, 120, 147, 183, 196, 203, 214, 219, 229, 232, 263, 278, 292, 301, 321], "ζ = 1": [5, 10, 17, 20, 60, 76, 76, 83, 106, 106, 120, 162, 170, 180, 180, 180, 200, 228, 231, 254, 283, 301, 313, 329]}, "(0, 0, ζ)": {"ζ = 0": [0, 0, 0, 7, 24, 68, 76, 79, 85, 104, 117, 159, 163, 181, 183, 186, 188, 217, 224, 241, 272, 280, 318, 326], "ζ = 1/8*": [7, 9, 10, 26, 33, 64, 75, 82, 87, 104, 118, 160, 160, 182, 185, 187, 198, 217, 223, 241, 269, 282, 318, 326], "ζ = 1/4*": [10, 16, 17, 35, 57, 62, 74, 86, 93, 105, 119, 152, 162, 185, 190, 190, 214, 218, 220, 244, 265, 285, 317, 325], "ζ = 3/8*": [12, 17, 23, 48, 53, 70, 86, 91, 101, 105, 120, 137, 165, 184, 197, 197, 215, 217, 227, 250, 265, 284, 318, 324], "ζ = 1/2": [13, 18, 25, 51, 59, 63, 90, 98, 105, 116, 119, 121, 166, 183, 197, 201, 212, 218, 238, 244, 274, 278, 318, 323]}}, "density_of_states": {"bin_width_cm-1": 20, "percent_of_modes": [4, 5, 9, 8, 5, 11, 4, 4, 5, 7, 7, 6, 6, 7, 4, 6, 2], "percent_imaginary": 0.2}, "mean_frequency_cm-1": null, "zero_point_energy_meV_per_atom": null, "vibrational_entropy_J_per_K_mol_atoms": null, "isochoric_heat_capacity_J_per_K_mol_atoms": null}, "ground_state": {"method": "r²SCAN+rVV10", "program": "our DFT code", "energy_above_hull_meV_per_atom": 32, "magnetic_order": "none"}, "notes_on_the_results": {"notes": ["The force constants are from frozen waves at 14 distinct wavevectors, on a superlattice that is at least 15 Å across. The softest waves were calculated again with more k-points. One more wave was calculated, where the interpolation was imaginary. 2 further waves were calculated apart, and the interpolation doesn't use them.", "It isn't settled whether any mode is imaginary. The lowest calculated mode is 9i cm⁻¹ at q = (0, 1/3, 1/2). That mode's stiffness is within the calculation's noise of zero. It has 99% of its kinetic energy on Bi. Bi moves furthest.", "The sums over the modes don't count as values, since they need every mode to be real, which is in doubt. With every imaginary mode, which is 0.2% of all, taken as a real one of the same size, the sums over the zone give a mean frequency of 160 cm⁻¹, a zero-point energy of 29.8 meV per atom, and at 298 K an entropy of 38.7 and a heat capacity of 23.4 J/(K·mol of atoms).", "It's calculated as a metal, without LO–TO splitting, so if the real crystal has a gap, the top of each band of modes may be too low.", "The dispersion's lines are in the reciprocal axes of the conventional cell, and run from Γ up to the wave that doubles the primitive cell. A point with * is interpolated, which is least sure for the lowest branches, and can make a real mode imaginary. A mode with * that lies below the lowest calculated one may be the interpolation's own error. Here the interpolation may well make the lowest modes too soft.", "The remaining notes are on the crystal's structure and ground state.", "Spin–orbit coupling takes the ground state's density of states at the Fermi level from 0.03 to 0.06 per eV per atom."]}, "run_times": {"this_property": ["Our DFT code, r²SCAN+rVV10 single point, 82 runs: from 12 s (8 atoms, 480 k-points) to 6.1 min (64 atoms, 56 k-points) on 16 vCPUs (AMD EPYC), summing to 84 min.", "Our DFT code, r²SCAN+rVV10 single point, 131 runs: from 26 s (8 atoms, 1,152 k-points) to 12 min (48 atoms, 192 k-points) on 16 vCPUs, summing to 4.6 h.", "phonopy, phonon spectrum and thermal properties from given force constants (8 atoms): 2 s on 4 vCPUs (AMD EPYC).", "phonopy, phonon density of states from given force constants (8 atoms): 2 s on 4 vCPUs (AMD EPYC).", "phonopy, phonon dispersion from given force constants (8 atoms): 2 s on 4 vCPUs (AMD EPYC).", "Together these used 96 vCPU-hours."]}}